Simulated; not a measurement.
{"formula": "MnInSn2Se4", "space_group": "P2/m", "property": "Bader charges", "method": {"name": "r²SCAN+rVV10, with Bader's analysis of the density", "program": "our DFT code", "known_error": "In our tests on over 100 crystals, our DFT code's and VASP's mean charges of an element differed by 0.01 e in the median, and by about 0.3 e at most, in perchlorates, where our DFT code's match a calculation with all the electrons."}, "notes": ["Sites are numbered by element in the order of the structure's list, and are given only where an element's atoms differ by 0.05 e or more.", "A Bader charge is not an oxidation state: in a salt it's usually smaller, and in an alloy it also counts how the atoms share the space.", "Our own script averages the atoms' charges, and gives any maximum of the density on a bond between two like atoms of a non-metal or metalloid to those atoms.", "Electrons between the atoms, as in an electride, count as an atom's unless the density has a maximum there.", "The values leave out spin–orbit coupling.", "The remaining notes are on the crystal's structure and ground state.", "Without a U, r²SCAN+rVV10 can turn an insulating sulfide or selenide with moments into a metal, as r²SCAN did GaV₄S₈ in our tests, though most such metals had no gap in HSE06 either.", "r²SCAN+rVV10 can give a metal moments that are too large, or that the real one lacks, and can choose the wrong order."], "values": {"mean_charges_e": {"Mn": 1.16, "In": 0.89, "Sn": 0.92, "Se": -0.97}, "charges_of_unlike_sites_e": {"Se1": -0.94, "Se2": -1.0}, "mean_basin_volumes_Å3": {"Mn": 13.6, "In": 20.1, "Sn": 23.1, "Se": 29.1}}, "structure": {"cell": {"a": 7.136, "b": 4.065, "c": 7.159, "beta": 109.15}, "sites": [["Mn", "1a", 0, 0, 0], ["In", "1f", 0, 0.5, 0.5], ["Sn", "1e", 0.5, 0.5, 0], ["Sn", "1g", 0.5, 0, 0.5], ["Se", "2m", 0.2348, 0, 0.7571], ["Se", "2n", 0.2259, 0.5, 0.2295]], "relaxed_in": "r²SCAN+rVV10", "starting_structure": "a calculated one from the Alexandria database"}, "ground_state": {"method": "r²SCAN+rVV10", "program": "our DFT code", "energy_above_hull_meV_per_atom": 98, "magnetic_order": "antiferromagnetic"}, "run_times": {"this_property": ["Our DFT code, r²SCAN+rVV10 single point with Bader charges (16 atoms, 216 k-points, spin-polarised): 65 s on 16 vCPUs (AMD EPYC)."]}}